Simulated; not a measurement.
{"formula": "Ba2(TeO2)(TeO3)", "space_group": "Pm", "property": "effective masses", "method": {"name": "r²SCAN without spin–orbit coupling or phonons, as the bare bands' conductivity masses, averaged over each edge's carriers at 300 K", "program": "The DFT code and BoltzTraP2 26.3.1"}, "notes": ["A carrier's mass is the harmonic mean over directions.", "The distance to the next band is the least at one k-point, among the states within 0.1 eV of the edge.", "Spin–orbit coupling on its heavy atoms can change the masses markedly.", "Coordinates of k are in the reciprocal axes of the conventional cell."], "caution": "Some of these results are doubtful; see the notes after them.", "structure": {"cell": {"a": 4.557, "b": 5.973, "c": 7.169, "beta": 107.08}, "sites": [["Ba", "1a", 0, 0, 0], ["Ba", "1b", 0.3273, 0.5, 0.6427], ["Te", "1a", 0.7165, 0, 0.4633], ["Te", "1b", 0.604, 0.5, 0.1764], ["O", "1a", 0.2917, 0, 0.4289], ["O", "2c", 0.4915, 0.2592, 0.9894], ["O", "2c", 0.8311, 0.2358, 0.642]], "relaxed_in": "r²SCAN", "starting_structure": "a calculated one from the Alexandria database"}, "values": {"electron_mass_mₑ": 1.6, "electron_masses_by_direction_mₑ": {"along b": 0.7, "at 6° from the normal to the bc plane": 2.5, "at 6° from c": 14}, "electron_density_of_states_mass_mₑ": 2.6, "effective_density_of_conduction_states_at_300_K_per_cm3": 1.1e+20, "conduction_bottom_at": "zone-boundary point k = (0.5, 0, −0.5)", "distance_to_the_next_conduction_band_eV": 1.58, "hole_mass_mₑ": 1.1, "hole_masses_by_direction_mₑ": {"along a": 0.47, "normal to the ab plane": 3.5, "along b": 4.3}, "hole_density_of_states_mass_mₑ": 1.7, "effective_density_of_valence_states_at_300_K_per_cm3": 5.8e+19, "valence_top_at": "Γ", "distance_to_the_next_valence_band_eV": 2.63}, "ground_state": {"method": "r²SCAN", "program": "dft", "energy_above_hull_meV_per_atom": 83, "magnetic_order": "none"}, "notes_on_the_results": {"notes": ["The gap of these bands, 0.81 eV, is well under HSE06's with spin–orbit coupling, 1.52, so their edges may be other states than the real ones, or have other shapes.", "The remaining notes are on the crystal's structure and ground state.", "The crystal's relaxation began in space group P1 with 9 atoms in the primitive cell, and ended within 0.03 Å of the higher symmetry of space group Pm.", "At its size, the gap in r²SCAN is typically 20 to 40% too narrow, by our tests, and can be under half the real one."], "on_the_method": {"known_error": "These bands' gap is far from HSE06's, which our tests don't cover, and a light band's mass can then be off by a factor of two or more."}}, "run_times": {"this_property": ["r²SCAN single point with band energies, 5 runs (9 atoms, 144 k-points): from 10 s (bands at 162 k-points) to 17 s (bands at 320 k-points) on 16 vCPUs (AMD EPYC), summing to 66 s.", "BoltzTraP2, band interpolation and Boltzmann transport (9 atoms, 2 bands, 702 irreducible k-points): 15 s on 4 vCPUs (AMD EPYC).", "Together these used 19 vCPU-minutes."]}}